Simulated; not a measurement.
{"formula": "C4H10Bi", "space_group": "P2_1/c", "property": "refractive index and optical absorption", "method": {"name": "r²SCAN with spin–orbit coupling, by independent particles, with the shift that would give HSE06's gap without the coupling, and without excitons, local fields or phonons", "program": "dft", "known_error": "In our tests it missed 15 measured gaps of compounds of Tl, Pb or Bi by 0.4 eV on average, mostly too low, and eight refractive indices were 4% too high."}, "notes": ["Each transition is smeared by 0.1 eV, which limits how well an onset is placed.", "Local fields, which are strong in a molecule or a molecular ion, would lower the index most along its bonds, and can halve the birefringence.", "The onsets rest on HSE06's gap, which is too narrow in such crystals, and leave out excitons, which lower a real edge and so take back much of that error, or reverse it. In our two tests, that gap lay 0.3 and 0.4 eV above the measured edge of absorption.", "The remaining notes are on the crystal's structure and ground state.", "Without spin–orbit coupling, the gap in r²SCAN+rVV10 of a compound of Pb, Bi or Po can be far wider than the real one, as it is in PbTe and Bi₂Te₃.", "With spin–orbit coupling a gap in r²SCAN+rVV10 is usually too narrow, so it needn't be nearer the real one than the gap without."], "values": {"refractive_index_at_long_wavelengths": 1.98, "electronic_permittivity": 3.92, "refractive_index_at_589_nm": 2.12, "refractive_index_at_589_nm_by_polarisation": {"at 52° from a": 1.98, "along b": 2.12, "at 29° from c": 2.24}, "birefringence_at_long_wavelengths": 0.151, "birefringence_at_589_nm": 0.268, "abbe_number": 7.5, "onset_of_direct_absorption_at_1_per_μm_eV": 2.92, "onset_above_band_gap_eV": 0.0, "onset_of_direct_absorption_at_10_per_μm_eV": 3.17, "direct_absorption_at_589_nm_per_μm": 0, "efficiency_of_an_ideal_solar_cell_0.5_μm_thick_by_direct_absorption_percent": 5.5}, "structure": {"cell": {"a": 9.316, "b": 7.007, "c": 9.564, "beta": 113.25}, "sites": [["C", "4e", 0.1294, 0.1148, 0.3689], ["C", "4e", 0.1646, 0.6192, 0.4985], ["C", "4e", 0.223, 0.1039, 0.5392], ["C", "4e", 0.3022, 0.672, 0.4592], ["Bi", "4e", 0.4423, 0.5838, 0.1135], ["H", "4e", 0.0193, 0.1924, 0.3415], ["H", "4e", 0.0811, 0.7365, 0.476], ["H", "4e", 0.0984, 0.5265, 0.8175], ["H", "4e", 0.1003, 0.4972, 0.4318], ["H", "4e", 0.1549, 0.0428, 0.5988], ["H", "4e", 0.1938, 0.1881, 0.3109], ["H", "4e", 0.2023, 0.5802, 0.6185], ["H", "4e", 0.264, 0.2439, 0.5886], ["H", "4e", 0.2654, 0.7175, 0.3409], ["H", "4e", 0.3834, 0.5529, 0.4781]], "relaxed_in": "r²SCAN+rVV10", "starting_structure": "a measured one from the Crystallography Open Database"}, "ground_state": {"method": "r²SCAN+rVV10", "program": "dft", "energy_above_hull_meV_per_atom": 133, "magnetic_order": "none"}, "notes_on_the_results": {"notes": ["Every transition is moved up by 0.43 eV, which without the coupling would make the least direct gap 3.20 eV, as in HSE06. The coupling narrows r²SCAN's least direct gap by 0.28 eV, to 2.49 eV, which the shift makes 2.92 eV. It narrows r²SCAN's band gap by 0.28 eV, and the same change turns the 3.20 eV in HSE06 into 2.92 eV.", "Some polarisation reaches 1 per μm at 2.92 eV, and at 3.25 eV all of them do, a spread of 0.33 eV. The first polarisation lies along b and the last at 37° from a, 90° apart.", "Up to 10 eV, the mean ε₂, smoothed by 0.1 eV, has peaks of 4.8 at 3.5 eV, 2.8 at 4.4 eV and 3.4 at 6.7 eV.", "Sunlight (AM1.5G) offers 2.4 mA/cm² above the band gap of 2.92 eV, of which a film 500 nm thick on a mirror, with no reflection at its front, absorbs 2.3. With only the radiative loss of a perfect absorber with that gap, a film's efficiency would be 5.5%.", "Without the coupling, by the same functional and shift, absorption would reach 1 per μm at 3.20 eV, which is at its band gap of 3.20 eV; the spread between polarisations would be 1.10 eV; the index at 589 nm would be 2.08; the Abbe number would be 10.4; a film's efficiency would be 2.8%.", "The remaining notes are on the crystal's structure and ground state.", "Its volume ends 8% smaller than in the measured structure from which it began. The calculation leaves out thermal and zero-point expansion."]}, "run_times": {"this_property": ["r²SCAN single point, 2 runs (60 atoms): 12 s (24 k-points) and 31 s (72 k-points) on 16 vCPUs (Intel Xeon).", "r²SCAN single point with band energies, 2 runs (60 atoms, 24 k-points): 23 s (bands at 30 k-points) and 45 s (bands at 69 k-points) on 16 vCPUs (Intel Xeon).", "HSE06 single point with band energies (60 atoms, 24 k-points, bands at 4 k-points): 37 s on 32 vCPUs (Intel Xeon).", "r²SCAN+SOC single point with band energies (60 atoms, 24 k-points, with a search for the band edges over many further k-points): 45 s on 16 vCPUs (Intel Xeon).", "r²SCAN+SOC single point with independent-particle optics (60 atoms, 48 k-points, 384-point k-mesh for the optics, 448 bands): 14 min on 16 vCPUs (Intel Xeon).", "r²SCAN single point with independent-particle optics, 2 runs (60 atoms, 224 bands): 56 s (36 k-points, 18-point k-mesh for the optics, k·p interpolation between the k-points) and 1.8 min (48 k-points, 384-point k-mesh for the optics) on 16 vCPUs (Intel Xeon).", "Together these used 5.6 vCPU-hours."]}}